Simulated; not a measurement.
{"formula": "Sc3CoNi2", "space_group": "P4/mmm", "property": "electric field gradients and quadrupole couplings", "method": {"name": "r²SCAN", "program": "our DFT code", "known_error": "In our tests on 74 crystals, none a known magnet or with a U, 83 quadrupole couplings lay typically 10% from the measured ones, but small ones can be far off, and in four salts with nearly degenerate d orbitals Fe's Mössbauer splittings were mostly 1.6 to 3 times too large."}, "notes": ["The gradients are for atoms at rest. Vzz is the tensor's principal value of largest size. A coupling is the size of eQVzz/h, for the isotope's tabulated quadrupole moment Q (Stone, IAEA, INDC(NDS)-0833, 2021). A site's number counts its element's sites in the structure's order.", "The gradient at Ni is less sure than the known error says. In our repeats of gradients over 0.3 × 10²¹ V/m² that passed our other checks, our DFT code's and VASP's sizes differed by over a quarter at 17 of 48 sites of Ni and 12 of 44 of Ir, against 4% of all others.", "The gradients are those of the magnetic state, whose order, uneven filling of the orbitals or slight distortion can give a site a gradient or an asymmetry that the structure's symmetry forbids. Where it makes a site's atoms differ, the largest is given. An NQR line leaves out the hyperfine field of that order, which would split it.", "The remaining notes are on the crystal's structure and ground state.", "r²SCAN puts the magnetic metals Cr, Fe and Co too low in energy beside many of their compounds, so one that has been made can seem unstable, most of all where that element is among its competing phases.", "r²SCAN can give a metal moments that are too large, or that the real one lacks, and can choose the wrong order."], "caution": "Some of these results are doubtful; see the notes after them.", "values": {"sites": {"Sc1": {"Vzz_1e21_V_per_m2": 0.98, "asymmetry": 0.0, "Vzz_axis": "along c", "isotope": "45Sc", "quadrupole_coupling_size_MHz": 5.19, "highest_NQR_line_MHz": 1.11}, "Sc2": {"Vzz_1e21_V_per_m2": 0.34, "asymmetry": 0.0, "Vzz_axis": "along c", "isotope": "45Sc", "quadrupole_coupling_size_MHz": 1.81, "highest_NQR_line_MHz": 0.388}, "Co": {"Vzz_1e21_V_per_m2": 1.72, "asymmetry": 0.0, "isotope": "59Co", "quadrupole_coupling_size_MHz": 17.5, "highest_NQR_line_MHz": 3.74}, "Ni": {"Vzz_1e21_V_per_m2": 0.37, "asymmetry": 0.0, "isotope": "61Ni", "quadrupole_coupling_size_MHz": 1.44, "highest_NQR_line_MHz": 0.718}}}, "structure": {"cell": {"a": 3.166, "c": 9.345}, "sites": [["Sc", "1a", 0, 0, 0], ["Sc", "2g", 0, 0, 0.3345], ["Co", "1d", 0.5, 0.5, 0.5], ["Ni", "2h", 0.5, 0.5, 0.1633]], "relaxed_in": "r²SCAN", "starting_structure": "a calculated one from the Alexandria database"}, "ground_state": {"method": "r²SCAN", "program": "our DFT code", "energy_above_hull_meV_per_atom": 4, "magnetic_order": "ferromagnetic"}, "notes_on_the_results": {"notes": ["At Co and Ni, a coarser mesh of k-points may change the gradient by up to a quarter, or by 0.04 × 10²¹ V/m² where it is small."]}, "run_times": {"this_property": ["Our DFT code, r²SCAN single point with electric field gradients, 2 runs (6 atoms, spin-polarised): 30 s (1,960 k-points) and 59 s (4,056 k-points) on 16 vCPUs (AMD EPYC)."]}}